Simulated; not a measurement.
{"step": "CCN* → C2* + N*", "face": "Al₃Ti(110)", "about": "Part of a survey of atoms and small clusters of C, B, Si and P, some with N or O, which a precursor or co-reactant might leave in the thermal atomic layer deposition of Al3Ti on itself. The slab was cut from the crystal at rev-vdW-DF2's lattice (a = 3.833, c = 8.610 Å), and is 8.1 Å thick, with its lowest 57% of atoms held and Al outermost. In rev-vdW-DF2 it had the lowest surface energy of 23 endings of 9 low-index faces that aren't polar, each in its smallest cell, at chemical potentials midway between those of the film's equilibria with its two neighbouring solids. In rev-vdW-DF2's tests of this slab with Cl, CO and an adatom, a finer k-mesh than the energies' moved an energy of adsorption by up to 0.03 eV (1.9%), a wider cell (where the site was the same) by 0.007 eV (0.5%), and more held layers by 0.07 eV (4.5%), where the percentages are of those energies' mean size.", "method": "Plane-wave PAW DFT in our DFT code. rev-vdW-DF2 made the structures and vibrations, from starts that learned potentials proposed, and r²SCAN+rVV10, optB88-vdW and RPBE are single points on those structures. optB88-vdW is close kin to rev-vdW-DF2, so their agreement shows little, and RPBE has no dispersion, so it binds large fragments too weakly. A star marks what is adsorbed. Each fragment is alone in its cell on a clean face, where a film that grows is crowded and rough. Energies are electronic, with no zero-point energy unless they say so. The slab is Al66Ti18, with its lowest 48 atoms held, in a cell of 1.40 nm² by 22.5 Å, with a dipole correction. Its k-mesh is 2×2 shifted for structures and 3×3 shifted for energies, which are extrapolated from a Gaussian smearing of 0.2 eV. Each energy had a search for lower electronic states. rev-vdW-DF2's also tested for a magnet, and the other methods have spin only where it found one. Wavenumbers are with the slab held still, so by the reduced mass the stretch of a bond to one of its atoms is too low, by up to about half where that atom is much the lighter. Reactants and products are each at their lowest found, and apart, from runs that aren't among those timed here. Atoms count as bonded within 1.22 times the sum of their covalent radii plus 0.1 Å, and hollows of different stacking aren't told apart.", "search": "The learned potential PET-MAD began 18 scans and 40 guesses with the bonds half made, and refined the lowest, which it also tried at 24 other places. Another learned potential climbed from 32 copies of the lowest tops. DFT tried 4 of the lowest paths, and a lower one may exist. Moves between sites and conformers are taken to be faster than the step. One calculator jumped between all these structures, which is the likely cause of any warning on its trajectory's energy.", "known_errors": ["Against 15 barriers of small molecules on Ru, Rh, Ir and NiAl, derived from measurements (three are those of functionals that match molecular beams, one of them RPBE), the mean absolute error was 0.41 eV (46% of the mean size) in rev-vdW-DF2, 0.50 (55%) in r²SCAN+rVV10, 0.35 (39%) in optB88-vdW and 0.16 (18%) in RPBE. On average rev-vdW-DF2 put the 7 from the gas 0.56 eV (77%) too low, the 5 splittings on the surface 0.29 eV (31%) too low and the 3 recombinations 0.28 eV (22%) too high. In rev-vdW-DF2, 29 differences between them of over 0.2 eV (0.87 on average) were 58% off, and 86% had the right sign. So rev-vdW-DF2 missed our pass mark (0.2 eV and 25%, with differences under 50% off and 85% right in sign). RPBE met it. Trends between faces are barely tested. No measured case had a halogen, a precursor or a large ligand, or was on Mo or a silicide.", "No measured case had B, Si, P, a bare cluster or a C–C scission, and the error in an energy of formation grows with each atom.", "A random 162 steps were searched again on PET-MAD alone, about three times as hard and from another seed. In rev-vdW-DF2 its top was over 0.1 eV lower (about 14% of a typical barrier) in 24, and that much higher in 11. Only 10 of the lower ones were converged saddles that lead to the products, and those were at most 0.5 eV lower.", "As a test of the program alone, VASP made r²SCAN+rVV10 single points on the same structures for 1099 steps of smaller fragments without spin. Its barriers differed from our DFT code's by a mean 0.004 eV (0.6% of their mean size), and by at most 0.03."], "outcome": "The top is a saddle that was converged on DFT's forces, with a negative curvature along its mode. DFT relaxations from its two sides gave the structures before and after it. Those could stop at 0.05 eV/Å, so either may be a shelf and no true minimum.", "top_above_the_reactants_eV": {"rev-vdW-DF2": 1.47, "r²SCAN+rVV10": 1.76, "optB88-vdW": 1.42, "RPBE": 1.79, "range": "0.37 eV, 23% of their mean size (0.34 eV without RPBE)"}, "reaction_energy_eV": {"rev-vdW-DF2": 0.16, "r²SCAN+rVV10": 0.31, "optB88-vdW": 0.08, "RPBE": 0.31, "range": "0.23 eV, 107% of their mean size (0.23 eV without RPBE)", "signs": "agree"}, "rates": {"about": "By transition-state theory, at kT/h over the highest in free energy of the top and the two sides, with no tunnelling, diffusion or count of equivalent paths. Where two fragments meet, a constant is per site, and is to be multiplied by both coverages. The adsorbate's atoms vibrate harmonically on a rigid slab, with imaginary modes and those under 50 cm⁻¹ raised to that, which understates the entropy of what is loosely bound.", "°C": [200, 300, 400], "forward": {"rev-vdW-DF2_zero_point_change_to_the_top_eV": -0.08, "rev-vdW-DF2_prefactor_over_the_top_at_300_°C_per_s": "6.3e+12", "log10_rate_constant_per_s": {"rev-vdW-DF2": [-2.1, 0.6, 2.4], "r²SCAN+rVV10": [-5.2, -2.0, 0.3], "optB88-vdW": [-1.6, 1.0, 2.8], "RPBE": [-5.5, -2.3, 0.0], "range": [3.9, 3.3, 2.8], "range_without_RPBE": [3.6, 3.0, 2.5]}}, "backward": {"rev-vdW-DF2_zero_point_change_to_the_top_eV": -0.01, "rev-vdW-DF2_prefactor_over_the_top_at_300_°C_per_s": "7.1e+12", "log10_rate_constant_per_s": {"rev-vdW-DF2": [-1.0, 1.4, 3.1], "r²SCAN+rVV10": [-2.5, 0.2, 2.1], "optB88-vdW": [-1.4, 1.1, 2.9], "RPBE": [-2.9, -0.1, 1.8], "range": [1.9, 1.5, 1.3], "range_without_RPBE": [1.5, 1.2, 1.0]}}}, "in_rev-vdW-DF2": {"apart": {"CCN*": "C to 2 Al and 1 Ti; C to 1 Ti; N to 2 Al and 1 Ti", "C2*": "C to 2 Al and 1 Ti (×2)", "N*": "N to 2 Al and 1 Ti"}, "along_the_path": {"before": {"eV_against_the_top_on_the_structures_mesh": -0.6, "parting_C2–N3_Å": 1.41, "bonded": "C to 2 Al and 1 Ti; C to 1 Al and 1 Ti; N to 2 Al and 1 Ti"}, "top": {"eV_against_the_top_on_the_structures_mesh": 0.0, "parting_C2–N3_Å": 1.86, "bonded": "C to 2 Al and 1 Ti; C to 1 Al and 1 Ti; N to 3 Al and 1 Ti"}, "after": {"eV_against_the_top_on_the_structures_mesh": -0.69, "parting_C2–N3_Å": 2.88, "bonded": "C to 2 Al and 1 Ti; C to 1 Al and 1 Ti; N to 3 Al and 1 Ti"}}, "at_the_top": {"bonds_to_the_slab_Å": {"C1–Al(s)": [2.0, 2.0], "C1–Ti(s)": [2.27], "C2–Al(s)": [2.03], "C2–Ti(s)": [2.13], "N3–Al(s)": [1.85, 1.96, 2.21], "N3–Ti(s)": [1.96]}, "own_bonds_Å": {"C1–C2": 1.39, "C2–N3": 1.86}, "bader_charge_e": -4.24, "bader_charges_e": {"C1": -1.5, "C2": -0.79, "N3": -1.95}, "work_function_eV": {"clean": 4.3, "with_it": 4.3}, "d_band_centre_of_the_bonded_atoms_when_clean_eV": 1.23, "largest_move_of_a_slab_atom_Å": 0.68, "wavenumbers_cm-1": "433i 217 371 399 436 480 557 691 1210", "structure_Å": "C1 0.00 0.00 0.69; C2 -0.08 -1.38 0.61; N3 1.23 -1.97 -0.57; Ti(s) -0.07 -0.79 -1.44; Al(s) 1.39 1.33 0.15; Al(s) -1.46 1.25 0.11; Al(s) -1.30 -2.93 0.14; Al(s) 1.34 -3.03 -2.50; Al(s) 2.74 -0.89 -1.19; Al(s) 1.61 -3.51 0.38"}}, "run_times": ["a search for a fragment's poses with the learned potential PET-MAD (87 atoms): 647 s on 16 vCPUs (Intel Xeon).", "a search for a step's saddles with the learned potential PET-MAD (87 atoms): 668 s on 16 vCPUs (Intel Xeon).", "rev-vdW-DF2 search for a saddle and its ends in our DFT code, with the learned potential PET-MAD choosing the steps, 2 runs (87 atoms): 376 to 1,680 s each on 16 vCPUs (Intel Xeon).", "rev-vdW-DF2 relaxation of a slab in our DFT code (84 atoms): 22 s on 16 vCPUs (AMD EPYC).", "rev-vdW-DF2 single point on a slab in our DFT code, with a search for lower electronic states, 3 runs (84 to 87 atoms): 23 to 336 s each on 16 vCPUs (AMD EPYC, Intel Xeon).", "r²SCAN+rVV10 single point on a slab in our DFT code, with a search for lower electronic states, 2 runs (84 to 87 atoms): 110 to 331 s each on 16 vCPUs (AMD EPYC, Intel Xeon).", "optB88-vdW single point on a slab in our DFT code, with a search for lower electronic states, 2 runs (84 to 87 atoms): 43 to 47 s each on 16 vCPUs (AMD EPYC, Intel Xeon).", "RPBE single point on a slab in our DFT code, with a search for lower electronic states, 2 runs (84 to 87 atoms): 27 to 31 s each on 16 vCPUs (AMD EPYC).", "searches for saddles and their ends with a learned potential, and not DFT (87 atoms): 23 s on one shared H100.", "rev-vdW-DF2 force constants of an adsorbate by finite differences in our DFT code (87 atoms): 192 s on 16 vCPUs (AMD EPYC)."]}